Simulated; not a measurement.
{"material": "amorphous Ta₄₇Ti₂₁W₁₆Zr₁₆ oxide", "family": "optical oxide films and glasses", "design": {"base": "Ta", "second": "Zr", "second_percent": 16, "third": "W", "third_percent": 16, "fourth": "Ti", "fourth_percent": 21}, "nominal_atomic_percent": {"O": 70.54, "Ta": 13.84, "Ti": 6.19, "W": 4.71, "Zr": 4.71}, "method": "One cell of this glass, which learned potentials quenched from the melt and DFT then relaxed. One cell's values scatter about the glass's. Springs kept the hot anions from pairing. So fast a quench leaves more disorder than a real glass has, and the composition may really crystallise or unmix. VASP then calculated the cells in r²SCAN+rVV10 at one k-point, without spin. A cell counts as relaxed if no force is over 0.15 eV/Å. A learned potential proposes how the ions follow a strain or a field, and directions in which it slides are pinned. That can leave one cell's modulus a fifth too high. The moduli are Voigt's averages, an upper bound. Neighbours are counted within 1.32 times the cation's usual distance to its three nearest anions, and their means are over the cations. The mean bond length averages each kind of bond's median. The formation energy is from the elements' crystals and molecules, whose runs had their own cutoff and k-meshes, with no correction. The electrons' responses are plain r²SCAN's. The spectrum is of independent electrons on a finer mesh, with the empty bands raised by HSE06's shift. Tauc's line is fitted where α is 30,000 to 200,000 per cm, and no gap is given where it ends well below the cells' lowest transitions. The index is at 633 nm, from ε∞ in a finite field, with that spectrum's dispersion.", "check_against_measurements": {"summary": "Against measurements on dense films and bulk glasses of oxides and oxynitrides, this method's mean error, and its root-mean-square error in a change, were: density 1% low and 5% (45 cases); Young's modulus 18% low and 21% (29 cases); index 1% high and 3% (34 cases); dielectric constant κ 3% low and 37% (76 cases); Tauc gap 13% low and 23% (31 cases, and 1 with no value). Over amorphous materials of all sorts, they were 1% high and 2% for 50 bond lengths, and 1% high and 13% for 53 coordination numbers. No formation energy or thermal conductivity was compared.", "properties": {"density": {"bar": "met", "least_change_taken_as_resolved": "12%"}, "Young's modulus": {"bar": "missed, with an error in a change of 21% (23% among films), against a bar of 11% and 64% for predicting no change", "least_change_taken_as_resolved": "26%"}, "refractive index": {"bar": "missed, with an error in a change of 4.1% among films, against a bar of 3.5% and 19% for predicting no change", "least_change_taken_as_resolved": "7%"}, "dielectric constant κ": {"bar": "missed, with an error in a change of 37% (45% among films), against a bar of 15% and 90% for predicting no change", "least_change_taken_as_resolved": "57%"}, "Tauc gap": {"bar": "missed, with an error in a change of 23%, against a bar of 9% and 39% for predicting no change", "least_change_taken_as_resolved": "26%"}, "mean bond length": {"bar": "missed, with an error in a change of 2.7% among films, against a bar of 2% and 22% for predicting no change", "least_change_taken_as_resolved": "4%"}, "mean coordination number": {"bar": "missed, with an error in a change of 13% (15% among films), against a bar of 10% and 69% for predicting no change", "least_change_taken_as_resolved": "17%"}}}, "atoms_in_the_cell": {"O": 72, "Ta": 14, "Ti": 6, "W": 5, "Zr": 5}, "density_g_per_cm3": 6.203, "youngs_modulus_gpa": 93.143, "mean_coordination": 5.667, "mean_bond_length_angstrom": 1.971, "formation_energy_ev_per_atom": -3.0, "static_dielectric_constant": 18.822, "refractive_index": 2.118, "tauc_gap_ev": 4.174, "bulk_modulus_gpa": 66.596, "shear_modulus_gpa": 36.76, "electronic_dielectric_constant": 4.277, "hse06_gap_between_levels_at_gamma_ev": 4.117, "failures": [], "structure_from_the_learned_potential": {"cubic_cell_side_angstrom": 11.307, "positions_angstrom": {"O": [[7.201, 6.044, 3.611], [8.364, 4.909, 10.766], [2.295, 4.487, 9.791], [9.912, 8.605, 2.417], [2.254, 3.969, 6.562], [0.212, 2.45, 5.109], [6.627, 0.156, 8.342], [4.657, 5.01, 2.794], [7.312, 1.716, 0.505], [5.792, 9.638, 1.985], [7.759, 9.032, 7.844], [9.086, 3.292, 1.485], [4.248, 10.297, 4.258], [0.244, 2.868, 8.345], [7.564, 8.802, 3.719], [6.752, 7.357, 10.146], [6.71, 2.925, 6.912], [9.49, 5.888, 1.877], [2.781, 3.401, 3.716], [0.388, 7.9, 10.029], [7.127, 7.398, 1.527], [2.142, 9.877, 0.06], [6.967, 10.162, 10.889], [1.605, 6.819, 8.135], [6.291, 9.591, 5.692], [8.727, 11.277, 2.111], [2.095, 0.925, 4.003], [11.22, 0.395, 7.092], [5.115, 8.634, 8.239], [9.202, 1.942, 3.929], [11.205, 5.32, 6.441], [1.94, 1.304, 9.425], [8.94, 3.446, 8.832], [0.396, 11.235, 1.948], [0.057, 7.955, 5.965], [4.884, 7.811, 3.924], [10.674, 9.245, 7.912], [6.704, 5.245, 8.43], [4.713, 7.214, 1.112], [4.487, 9.108, 10.921], [11.114, 5.402, 9.156], [2.76, 8.776, 2.38], [9.501, 2.778, 6.666], [7.105, 2.242, 9.54], [4.515, 10.957, 6.97], [0.0, 4.932, 3.423], [2.704, 1.342, 1.206], [1.764, 6.746, 0.703], [4.417, 3.114, 8.361], [5.109, 4.498, 5.506], [8.361, 0.628, 6.289], [1.737, 6.913, 4.177], [10.215, 2.128, 10.672], [4.366, 1.796, 5.009], [10.512, 10.718, 4.891], [0.411, 10.833, 9.765], [2.675, 9.755, 8.623], [9.334, 7.637, 9.517], [6.693, 0.231, 3.713], [4.213, 0.329, 10.213], [1.928, 10.091, 5.567], [9.753, 9.892, 11.301], [4.267, 5.854, 7.788], [2.364, 1.454, 6.681], [6.141, 2.764, 3.056], [0.174, 4.855, 0.382], [9.3, 0.72, 8.812], [3.341, 7.959, 6.288], [3.073, 7.214, 10.041], [9.64, 6.758, 4.427], [9.121, 5.895, 7.734], [0.349, 2.756, 2.098]], "Ta": [[3.431, 0.221, 5.669], [8.609, 7.322, 2.952], [0.106, 6.32, 4.876], [5.446, 4.31, 7.406], [5.621, 6.564, 2.76], [4.682, 3.439, 4.015], [8.041, 1.87, 7.713], [6.16, 8.557, 0.173], [8.082, 6.184, 9.398], [10.019, 1.244, 5.453], [1.409, 6.071, 10.193], [3.03, 8.151, 0.661], [3.45, 7.468, 8.054], [8.575, 2.938, 10.767]], "Ti": [[10.535, 9.217, 9.823], [10.344, 4.182, 7.833], [0.138, 10.041, 6.285], [10.071, 10.267, 1.704], [11.008, 1.101, 9.045], [1.95, 2.745, 5.294]], "W": [[6.075, 9.905, 3.738], [2.524, 10.897, 9.923], [1.44, 1.334, 2.364], [10.586, 4.435, 1.816], [6.268, 9.793, 7.469]], "Zr": [[2.916, 8.516, 4.407], [10.83, 7.147, 7.884], [7.794, 1.711, 2.562], [6.209, 0.579, 10.331], [2.379, 3.052, 8.356]]}}, "structure_relaxed_by_dft": {"cubic_cell_side_angstrom": 11.27, "positions_angstrom": {"O": [[7.199, 6.034, 3.621], [8.28, 4.896, 10.736], [2.274, 4.485, 9.755], [9.961, 8.58, 2.429], [2.304, 3.936, 6.479], [0.259, 2.374, 4.996], [6.63, 0.17, 8.329], [4.615, 4.988, 2.743], [7.296, 1.688, 0.507], [5.779, 9.626, 1.995], [7.776, 9.013, 7.831], [9.047, 3.282, 1.464], [4.244, 10.273, 4.288], [0.237, 2.895, 8.293], [7.585, 8.795, 3.71], [6.711, 7.309, 10.131], [6.68, 2.922, 6.86], [9.461, 5.88, 1.853], [2.691, 3.204, 3.515], [0.368, 7.892, 9.994], [7.113, 7.384, 1.538], [2.077, 9.858, 0.086], [6.944, 10.123, 10.83], [1.601, 6.811, 8.108], [6.255, 9.476, 5.697], [8.699, 11.196, 2.139], [2.145, 0.801, 4.033], [11.151, 0.414, 7.036], [5.13, 8.616, 8.292], [9.159, 1.99, 3.906], [11.207, 5.27, 6.404], [1.9, 1.326, 9.42], [8.883, 3.454, 8.791], [0.401, 0.085, 2.03], [0.097, 7.936, 5.906], [4.898, 7.809, 3.923], [10.643, 9.225, 7.869], [6.675, 5.244, 8.32], [4.687, 7.213, 1.138], [4.445, 9.099, 10.912], [11.052, 5.404, 9.104], [2.733, 8.776, 2.418], [9.486, 2.761, 6.623], [7.064, 2.254, 9.509], [4.551, 10.919, 6.979], [0.013, 4.934, 3.384], [2.767, 1.309, 1.237], [1.714, 6.745, 0.745], [4.397, 3.096, 8.309], [5.043, 4.489, 5.413], [8.317, 0.618, 6.246], [1.851, 6.787, 4.211], [10.199, 2.136, 10.618], [4.25, 1.854, 5.058], [10.466, 10.669, 4.845], [0.389, 10.799, 9.697], [2.642, 9.689, 8.596], [9.283, 7.62, 9.472], [6.687, 0.235, 3.777], [4.167, 0.296, 10.145], [1.931, 10.041, 5.617], [9.809, 9.908, 0.045], [4.235, 5.84, 7.78], [2.316, 1.415, 6.715], [6.048, 2.689, 3.014], [0.13, 4.882, 0.307], [9.254, 0.716, 8.779], [3.413, 7.976, 6.305], [3.047, 7.19, 10.05], [9.648, 6.726, 4.414], [9.096, 5.888, 7.662], [0.39, 2.819, 2.01]], "Ta": [[3.414, 0.191, 5.694], [8.631, 7.301, 2.94], [0.163, 6.268, 4.846], [5.386, 4.304, 7.318], [5.618, 6.538, 2.764], [4.608, 3.409, 3.922], [7.995, 1.864, 7.684], [6.124, 8.537, 0.192], [8.022, 6.152, 9.34], [9.977, 1.219, 5.411], [1.365, 6.051, 10.188], [2.99, 8.145, 0.691], [3.442, 7.474, 8.077], [8.536, 2.935, 10.727]], "Ti": [[10.447, 9.181, 9.794], [10.269, 4.183, 7.763], [0.124, 10.001, 6.262], [10.118, 10.269, 1.76], [10.962, 1.132, 9.027], [1.985, 2.664, 5.269]], "W": [[6.074, 9.855, 3.761], [2.469, 10.855, 9.891], [1.541, 1.443, 2.434], [10.561, 4.407, 1.773], [6.265, 9.76, 7.469]], "Zr": [[2.911, 8.471, 4.432], [10.799, 7.134, 7.837], [7.765, 1.658, 2.563], [6.169, 0.592, 10.306], [2.361, 3.041, 8.325]]}}, "run_times": ["melt and quench on the learned potential PET-MAD-S 1.6 (with VASP's single points, to correct its pressure), 6 runs (99 to 102 atoms): 11,338 to 16,086 s each on 4 vCPUs (AMD EPYC).", "r²SCAN+rVV10 relaxation in VASP, 6 runs (99 to 102 atoms): 1,012 to 3,284 s each on 16 vCPUs (AMD EPYC, Intel Xeon).", "r²SCAN response to a field in VASP, 4 runs (99 to 102 atoms): 1,639 to 3,235 s each on 16 vCPUs (AMD EPYC, Intel Xeon).", "r²SCAN+rVV10 force constants in VASP, 4 runs (99 to 102 atoms): 708 to 1,218 s each on 16 vCPUs (AMD EPYC, Intel Xeon).", "r²SCAN+rVV10 elastic constants in VASP, 5 runs (99 to 102 atoms): 984 to 1,496 s each on 16 vCPUs (AMD EPYC, Intel Xeon).", "HSE06 levels in VASP, 4 runs (99 to 102 atoms): 236 to 383 s each on 16 vCPUs (AMD EPYC, Intel Xeon).", "r²SCAN optical spectrum in VASP, 4 runs (99 to 102 atoms): 712 to 1,034 s each on 16 vCPUs (AMD EPYC, Intel Xeon).", "r²SCAN response to a field in VASP (again, by damped steps, as the Born charges had missed their sum rule), 2 runs (99 to 102 atoms): 3,385 to 6,662 s each on 16 vCPUs (AMD EPYC).", "r²SCAN+rVV10 elastic constants in VASP, with no result: 1,484 s on 16 vCPUs (AMD EPYC)."]}